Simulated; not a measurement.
{"formula": "Hf4Ti2C3Sb3", "space_group": "C2/c", "property": "orbital make-up of the electronic states", "method": {"name": "r²SCAN, with Löwdin's projections of the states", "program": "our DFT code", "known_error": "In our tests on 61 crystals, our DFT code and VASP agreed within 0.05 eV on a centre and 1 point on a share nine times in ten, but another choice of orbitals often changes a share by 10 to 60% of itself, and typically moves a centre by 0.1 eV, or by 0.3 for an early metal's d and 0.7 for a metal's p."}, "notes": ["Our DFT code projects the states on free atoms' orbitals, made orthogonal by Löwdin's method, and our own script averages over energy, so counts and shares are approximate.", "A shell's centre is the mean energy of the middle 80% of its filled states, over all its element's atoms, and its marks are the means around their 10% and 90% points. Its count includes its share of the bonds, so a formally empty shell has one too.", "Energies are from the Fermi level, and states are counted down to −17 eV. A shell may have gaps between its marks, so its centre is a mean and needn't be a level. Weight in a distant band can pull a mark far out, and the centre too.", "Densities of states are of both spins, and are converged to about 5%, except beside narrow peaks and in dips. Those at the Fermi level are averaged over about 0.1 eV, so beside a steep edge they take in its tail.", "The rest of the states lies in shells that aren't named, such as most elements' outer s, or in no orbital, as between the atoms. Most metals' empty p shells aren't projected on, so their neighbours' counts and shares take in part of that weight.", "These states are calculated without spin–orbit coupling, which would split Hf 5d and Sb 5p."], "structure": {"cell": {"a": 10.098, "b": 5.822, "c": 13.944, "beta": 103.96}, "sites": [["Hf", "8f", 0.1126, 0.0842, 0.0878], ["Hf", "8f", 0.2212, 0.0829, 0.4122], ["Ti", "8f", 0.0557, 0.4175, 0.9191], ["C", "4c", 0.25, 0.25, 0], ["C", "8f", 0.0821, 0.2537, 0.5], ["Sb", "4e", 0, 0.9013, 0.25], ["Sb", "8f", 0.159, 0.4246, 0.2499]], "relaxed_in": "r²SCAN", "starting_structure": "a calculated one from the Open Quantum Materials Database"}, "values": {"filled_shells": {"Hf 5d": {"electrons_per_atom": 3.1, "centre_eV": null, "lower_mark_eV": null, "upper_mark_eV": -0.6}, "Ti 3d": {"electrons_per_atom": 2.8, "centre_eV": -2.44, "lower_mark_eV": -6.5, "upper_mark_eV": -0.3}, "C 2p": {"electrons_per_atom": 3.4, "centre_eV": -3.71, "lower_mark_eV": -5.4, "upper_mark_eV": -2.8}, "Sb 5s": {"electrons_per_atom": 1.6, "centre_eV": -10.08, "lower_mark_eV": -12.2, "upper_mark_eV": -5.7}, "Sb 5p": {"electrons_per_atom": 3.5, "centre_eV": -3.72, "lower_mark_eV": null, "upper_mark_eV": -1.0}}, "states_at_the_fermi_level_per_eV_per_atom": 0.49, "mean_states_per_eV_per_atom_in_ranges_from_the_fermi_level": {"−1.5 to 0 eV": 0.37, "−0.3 to 0 eV": 0.53, "0 to 0.3 eV": 0.48, "0 to 1.5 eV": 0.51}, "shares_at_the_fermi_level_percent": {"Hf 5d": 34, "Ti 3d": 30, "Sb 5p": 27, "C 2p": 4, "Sb 5s": 1, "the rest": 3}, "states_at_the_fermi_level_per_eV_per_atom_of_its_element": {"Hf 5d": 0.5, "Ti 3d": 0.88, "C 2p": 0.083, "Sb 5s": 0.025, "Sb 5p": 0.52}}, "ground_state": {"method": "r²SCAN", "program": "our DFT code", "energy_above_hull_meV_per_atom": 40, "magnetic_order": "none"}, "notes_on_the_results": {"notes": ["Part of Hf 5d lies far down, among the s bands, which pull its lower mark down to −9.3 eV, and can pull its centre too, which comes out at −3.46 eV, so neither is given as a value.", "Part of Sb 5p lies far down, among the s bands, which pull its lower mark down to −7.0 eV, so that isn't given as a value.", "Within 1.5 eV of the Fermi level the density of states, per eV and atom and averaged over about 0.1 eV, is highest (0.60) at +1.30 eV. Within 1.5 eV of the Fermi level it is lowest (0.21) at −1.15 eV."]}, "run_times": {"this_property": ["Our DFT code, r²SCAN single point with density of states (24 atoms, 7×7×7 k-mesh, 14×14×14 k-mesh for the density of states): 16 min on 16 vCPUs (Intel Xeon)."]}}